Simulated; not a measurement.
{"formula": "CoWTeO6", "space_group": "P2_12_12", "property": "effective masses", "method": {"name": "r²SCAN+U+rVV10 without spin–orbit coupling or phonons, as the bare bands' conductivity masses, averaged over each edge's carriers at 300 K", "program": "The DFT code and BoltzTraP2 26.3.1"}, "notes": ["The layers lie in the ab plane.", "A carrier's mass is the harmonic mean over directions.", "The distance to the next band is the least at one k-point, among the states within 0.1 eV of the edge.", "Spin–orbit coupling on its heavy atoms can change the masses markedly.", "The moments are held in their order, which a real crystal may have lost at 300 K. Another order, even of nearly the same energy, can halve or double a heavy mass.", "Values are capped at 50 mₑ. A heavier mass is only rough, and the interpolation's noise can make it far too light.", "These masses can depend strongly on the U, and with the same U two codes differed by a quarter in one of our tests. Real carriers in such a crystal may hop as small polarons, which are left out.", "Coordinates of k are in the reciprocal axes of the conventional cell.", "The remaining notes are on the crystal's structure and ground state.", "In our tests on oxides, the gap in r²SCAN with a U missed measured ones by 0.5 eV on average, and was about as often too wide as too narrow.", "r²SCAN+U+rVV10 can choose the wrong magnetic order, or give one to a crystal that really has none."], "caution": "Some of these results are doubtful; see the notes after them.", "structure": {"cell": {"a": 5.071, "b": 5.213, "c": 8.72}, "sites": [["Co", "2a", 0, 0, 0.0214], ["W", "2b", 0, 0.5, 0.6922], ["Te", "2b", 0, 0.5, 0.2528], ["O", "4c", 0.1613, 0.2894, 0.571], ["O", "4c", 0.2192, 0.6838, 0.1114], ["O", "4c", 0.2464, 0.1883, 0.2025]], "relaxed_in": "r²SCAN+U+rVV10 (U = 2.3 eV on Co and 3 eV on W)", "starting_structure": "a calculated one from the Open Quantum Materials Database"}, "values": {"electron_mass_mₑ": 1.6, "electron_masses_by_direction_mₑ": {"along a": 0.82, "along b": 1.4, "along c": "over 50"}, "electron_mass_within_layers_mₑ": 1.1, "electron_density_of_states_mass_mₑ": 3.5, "effective_density_of_conduction_states_at_300_K_per_cm3": 1.6e+20, "conduction_bottom_at": "zone-boundary point k = (0.5, 0, 0.5)", "distance_to_the_next_conduction_band_of_its_spin_eV": 0.0, "hole_mass_mₑ": 4.3, "hole_masses_by_direction_mₑ": {"along b": 2.9, "along a": 3.1, "along c": 29}, "hole_mass_within_layers_mₑ": 3.0, "hole_density_of_states_mass_mₑ": 4.4, "effective_density_of_valence_states_at_300_K_per_cm3": 2.3e+20, "valence_top_at": "Γ", "distance_to_the_next_valence_band_of_its_spin_eV": 0.29}, "ground_state": {"method": "r²SCAN+U+rVV10", "program": "dft", "energy_above_hull_meV_per_atom": 57, "magnetic_order": "antiferromagnetic"}, "notes_on_the_results": {"notes": ["Electrons, whose edge lies at the zone-boundary point k = (0.5, 0, 0.5): 0.82 mₑ along a, 1.44 along b and 78 along c, with a harmonic mean of 1.56. Within the layers the mass runs from 0.82 mₑ along a to 1.44 along b, with a harmonic mean of 1.05. Their density-of-states mass, with all bands and valleys, is 3.45 mₑ. At the edge's own wavevector, the next band of its spin lies 0.02 eV higher. Among the states within 0.1 eV of the edge, that vertical distance falls to zero."], "on_the_method": {"known_error": "We have no test on magnets or on bands as narrow as its holes', whose masses depend strongly on the functional and the U, and whose real carriers often hop as small polarons."}}, "run_times": {"this_property": ["r²SCAN+U+rVV10 single point with band energies, 6 runs (18 atoms, 150 k-points, spin-polarised): from 31 s (bands at 46 k-points) to 79 s (bands at 320 k-points) on 16 vCPUs (AMD EPYC), summing to 5.5 min.", "BoltzTraP2, band interpolation and Boltzmann transport (18 atoms, 10 bands, 626 irreducible k-points): 30 s on 4 vCPUs (AMD EPYC).", "Together these used 90 vCPU-minutes."]}}